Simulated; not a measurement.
{"material": "amorphous Hf₈₁Zr₁₉ oxynitride with 48% N", "family": "amorphous high-κ oxides", "design": {"base": "Hf", "second": "Zr", "second_percent": 19, "third": null, "third_percent": 0, "fourth": null, "fourth_percent": 0, "nitrogen": 48}, "nominal_atomic_percent": {"Hf": 31.0, "N": 29.63, "O": 32.1, "Zr": 7.27}, "method": "One cell of this glass, which learned potentials quenched from the melt and DFT then relaxed. One cell's values scatter about the glass's. Springs kept the hot anions from pairing. So fast a quench leaves more disorder than a real glass has, and the composition may really crystallise or unmix. VASP then calculated the cells in r²SCAN+rVV10 at one k-point, without spin. A cell counts as relaxed if no force is over 0.15 eV/Å. A learned potential proposes how the ions follow a strain or a field, and directions in which it slides are pinned. That can leave one cell's modulus a fifth too high. The moduli are Voigt's averages, an upper bound. Neighbours are counted within 1.32 times the cation's usual distance to its three nearest anions, and their means are over the cations. The mean bond length averages each kind of bond's median. The formation energy is from the elements' crystals and molecules, whose runs had their own cutoff and k-meshes, with no correction. The electrons' responses are plain r²SCAN's. The spectrum is of independent electrons on a finer mesh, with the empty bands raised by HSE06's shift. Tauc's line is fitted where α is 30,000 to 200,000 per cm, and no gap is given where it ends well below the cells' lowest transitions. The index is at 633 nm, from ε∞ in a finite field, with that spectrum's dispersion.", "check_against_measurements": {"summary": "Against measurements on dense films and bulk glasses of oxides and oxynitrides, this method's mean error, and its root-mean-square error in a change, were: density 1% low and 5% (45 cases); Young's modulus 18% low and 21% (29 cases); index 1% high and 3% (34 cases); dielectric constant κ 3% low and 37% (76 cases); Tauc gap 13% low and 23% (31 cases, and 1 with no value). Over amorphous materials of all sorts, they were 1% high and 2% for 50 bond lengths, and 1% high and 13% for 53 coordination numbers. No formation energy or thermal conductivity was compared.", "properties": {"density": {"bar": "met", "least_change_taken_as_resolved": "12%"}, "Young's modulus": {"bar": "missed, with an error in a change of 21% (23% among films), against a bar of 11% and 64% for predicting no change", "least_change_taken_as_resolved": "26%"}, "refractive index": {"bar": "missed, with an error in a change of 4.1% among films, against a bar of 3.5% and 19% for predicting no change", "least_change_taken_as_resolved": "7%"}, "dielectric constant κ": {"bar": "missed, with an error in a change of 37% (45% among films), against a bar of 15% and 90% for predicting no change", "least_change_taken_as_resolved": "57%"}, "Tauc gap": {"bar": "missed, with an error in a change of 23%, against a bar of 9% and 39% for predicting no change", "least_change_taken_as_resolved": "26%"}, "mean bond length": {"bar": "missed, with an error in a change of 2.7% among films, against a bar of 2% and 22% for predicting no change", "least_change_taken_as_resolved": "4%"}, "mean coordination number": {"bar": "missed, with an error in a change of 13% (15% among films), against a bar of 10% and 69% for predicting no change", "least_change_taken_as_resolved": "17%"}}}, "atoms_in_the_cell": {"Hf": 31, "N": 30, "O": 33, "Zr": 8}, "density_g_per_cm3": 9.035, "youngs_modulus_gpa": 169.901, "mean_coordination": 5.923, "mean_bond_length_angstrom": 2.142, "formation_energy_ev_per_atom": -2.73, "static_dielectric_constant": 25.441, "refractive_index": 2.491, "tauc_gap_ev": 3.295, "bulk_modulus_gpa": 137.523, "shear_modulus_gpa": 65.645, "electronic_dielectric_constant": 5.806, "hse06_gap_between_levels_at_gamma_ev": 3.553, "failures": [], "structure_from_the_learned_potential": {"cubic_cell_side_angstrom": 10.978, "positions_angstrom": {"Hf": [[1.014, 1.201, 8.855], [2.847, 8.128, 7.873], [10.292, 6.729, 7.521], [6.323, 6.719, 6.637], [4.844, 7.314, 0.25], [2.96, 2.009, 6.196], [1.859, 6.638, 10.523], [1.418, 4.366, 7.55], [6.346, 9.796, 8.766], [3.041, 5.88, 5.367], [9.449, 5.652, 1.343], [4.889, 9.45, 6.008], [3.239, 1.835, 2.444], [4.914, 9.646, 2.559], [3.668, 5.045, 2.386], [7.96, 9.159, 5.03], [10.807, 4.064, 10.212], [6.626, 4.324, 10.65], [2.194, 10.016, 4.578], [7.119, 1.074, 5.678], [10.806, 9.185, 9.894], [8.389, 4.145, 7.658], [9.188, 6.345, 4.55], [3.646, 10.803, 9.961], [6.407, 6.354, 3.07], [8.004, 7.016, 9.845], [1.88, 10.123, 1.269], [10.67, 9.711, 6.481], [10.454, 8.441, 2.193], [3.03, 3.098, 10.369], [10.357, 1.725, 5.72]], "N": [[7.299, 2.85, 9.189], [10.587, 10.709, 8.274], [1.127, 1.318, 2.03], [8.137, 5.189, 2.931], [6.254, 10.372, 4.714], [8.96, 10.853, 5.841], [3.169, 6.496, 1.095], [5.182, 2.08, 6.301], [10.396, 4.715, 8.313], [0.915, 7.752, 8.78], [10.127, 2.86, 4.098], [10.207, 3.528, 1.434], [4.789, 5.636, 4.141], [9.102, 7.708, 0.618], [9.78, 7.965, 5.849], [8.739, 9.063, 3.067], [1.929, 4.668, 9.5], [6.091, 8.067, 1.978], [4.242, 7.274, 6.56], [4.266, 9.693, 8.249], [3.164, 1.684, 8.68], [8.56, 5.119, 10.528], [8.131, 10.786, 10.183], [6.684, 8.754, 7.035], [3.838, 9.435, 0.71], [8.713, 2.338, 6.782], [0.973, 2.351, 7.008], [1.588, 10.613, 10.169], [7.241, 7.095, 4.852], [3.273, 4.123, 6.274]], "O": [[6.569, 4.615, 6.551], [1.3, 6.137, 6.569], [8.032, 6.276, 7.886], [3.677, 1.376, 0.515], [1.712, 8.943, 6.238], [0.242, 5.708, 0.327], [6.287, 10.832, 1.627], [2.242, 2.219, 4.287], [5.565, 0.603, 9.851], [1.105, 2.387, 10.536], [4.864, 3.623, 9.795], [4.586, 3.124, 3.175], [0.561, 0.064, 5.218], [6.807, 0.525, 7.675], [10.483, 10.198, 0.895], [0.994, 8.309, 0.529], [3.576, 7.314, 9.563], [7.083, 2.599, 4.323], [10.523, 6.574, 2.973], [3.467, 0.036, 5.8], [6.094, 6.17, 9.9], [6.615, 8.551, 10.35], [2.044, 5.053, 3.677], [1.174, 9.197, 3.017], [6.945, 3.035, 1.187], [9.361, 8.159, 8.803], [2.585, 3.591, 1.433], [3.925, 8.82, 4.259], [3.244, 10.858, 2.897], [9.47, 5.155, 6.013], [5.563, 5.414, 1.352], [10.02, 2.045, 9.662], [8.671, 1.214, 1.712]], "Zr": [[10.518, 1.321, 0.804], [8.759, 0.928, 8.485], [7.024, 1.185, 0.294], [8.472, 3.022, 2.791], [5.424, 3.691, 5.043], [0.751, 3.326, 2.99], [7.751, 9.267, 1.226], [5.446, 2.142, 8.379]]}}, "structure_relaxed_by_dft": {"cubic_cell_side_angstrom": 10.984, "positions_angstrom": {"Hf": [[0.993, 1.198, 8.871], [2.839, 8.097, 7.872], [10.3, 6.748, 7.532], [6.343, 6.722, 6.646], [4.854, 7.277, 0.226], [2.962, 2.005, 6.214], [1.847, 6.66, 10.561], [1.434, 4.389, 7.554], [6.342, 9.783, 8.766], [3.054, 5.897, 5.357], [9.46, 5.67, 1.336], [4.867, 9.471, 6.003], [3.252, 1.84, 2.457], [4.884, 9.63, 2.54], [3.686, 5.044, 2.383], [7.962, 9.166, 4.984], [10.826, 4.071, 10.209], [6.647, 4.327, 10.645], [2.177, 10.022, 4.582], [7.121, 1.076, 5.689], [10.801, 9.192, 9.906], [8.407, 4.132, 7.635], [9.219, 6.337, 4.557], [3.638, 10.78, 9.954], [6.424, 6.365, 3.071], [8.017, 7.029, 9.814], [1.864, 10.169, 1.271], [10.646, 9.728, 6.488], [10.467, 8.468, 2.186], [3.031, 3.09, 10.387], [10.386, 1.734, 5.715]], "N": [[7.318, 2.839, 9.206], [10.557, 10.728, 8.292], [1.121, 1.346, 2.042], [8.142, 5.197, 2.921], [6.265, 10.377, 4.732], [8.98, 10.844, 5.792], [3.178, 6.507, 1.105], [5.185, 2.072, 6.313], [10.411, 4.721, 8.304], [0.891, 7.742, 8.807], [10.132, 2.884, 4.106], [10.197, 3.528, 1.445], [4.805, 5.631, 4.147], [9.133, 7.743, 0.571], [9.817, 7.953, 5.831], [8.72, 9.075, 3.029], [1.909, 4.651, 9.515], [6.084, 8.066, 1.951], [4.253, 7.283, 6.556], [4.262, 9.688, 8.231], [3.174, 1.676, 8.683], [8.589, 5.137, 10.517], [8.112, 10.78, 10.226], [6.694, 8.745, 7.05], [3.826, 9.429, 0.7], [8.737, 2.299, 6.803], [0.984, 2.36, 7.031], [1.58, 10.603, 10.149], [7.27, 7.094, 4.85], [3.279, 4.132, 6.275]], "O": [[6.613, 4.616, 6.541], [1.351, 6.18, 6.604], [8.075, 6.275, 7.874], [3.625, 1.324, 0.523], [1.714, 8.979, 6.269], [0.264, 5.682, 0.359], [6.264, 10.826, 1.65], [2.258, 2.233, 4.291], [5.555, 0.583, 9.869], [1.104, 2.382, 10.548], [4.871, 3.604, 9.836], [4.607, 3.119, 3.182], [0.571, 0.082, 5.232], [6.804, 0.516, 7.679], [10.544, 10.242, 0.908], [0.983, 8.319, 0.538], [3.566, 7.296, 9.569], [7.088, 2.603, 4.338], [10.508, 6.596, 2.951], [3.469, 0.046, 5.791], [6.11, 6.157, 9.876], [6.618, 8.534, 10.337], [2.058, 5.061, 3.673], [1.163, 9.238, 3.014], [6.926, 3.049, 1.193], [9.362, 8.192, 8.77], [2.633, 3.583, 1.43], [3.912, 8.823, 4.268], [3.231, 10.866, 2.9], [9.51, 5.141, 6.012], [5.566, 5.436, 1.342], [10.022, 2.046, 9.691], [8.644, 1.224, 1.735]], "Zr": [[10.499, 1.352, 0.821], [8.741, 0.932, 8.538], [6.998, 1.186, 0.335], [8.453, 3.034, 2.803], [5.422, 3.701, 5.05], [0.749, 3.338, 2.993], [7.729, 9.254, 1.201], [5.441, 2.126, 8.401]]}}, "run_times": ["melt and quench on the learned potential PET-MAD-S 1.6 (with VASP's single points, to correct its pressure), 6 runs (99 to 102 atoms): 3,273 to 5,689 s each on 4 vCPUs (Intel Xeon).", "r²SCAN+rVV10 relaxation in VASP, 6 runs (99 to 102 atoms): 410 to 869 s each on 16 vCPUs (AMD EPYC, Intel Xeon).", "r²SCAN response to a field in VASP, 4 runs (99 to 102 atoms): 1,796 to 2,639 s each on 16 vCPUs (AMD EPYC).", "r²SCAN+rVV10 force constants in VASP, 4 runs (99 to 102 atoms): 928 to 1,230 s each on 16 vCPUs (AMD EPYC).", "r²SCAN+rVV10 elastic constants in VASP, 6 runs (99 to 102 atoms): 1,084 to 1,885 s each on 16 vCPUs (AMD EPYC).", "HSE06 levels in VASP, 4 runs (99 to 102 atoms): 224 to 376 s each on 16 vCPUs (AMD EPYC, Intel Xeon).", "r²SCAN optical spectrum in VASP, 4 runs (99 to 102 atoms): 670 to 1,229 s each on 16 vCPUs (AMD EPYC)."]}